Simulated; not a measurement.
{"step": "Co(CO)(NO)* → Co(NO)* + CO*", "face": "CoSi₂(110)", "about": "Part of a network of reactions for the thermal atomic layer deposition of CoSi2 on itself. The slab was cut from the crystal at rev-vdW-DF2's lattice (a = 5.349 Å), and is 7.6 Å thick, with its lowest 60% of atoms held and Co and Si outermost. In rev-vdW-DF2 its surface energy is 16% above that of the lowest face that was tried, (111), at chemical potentials midway between those of the film's equilibria with its two neighbouring solids. In rev-vdW-DF2's tests of this slab with Cl, CO and an adatom, a finer k-mesh than the energies' moved an energy of adsorption by up to 0.03 eV (1.8%), a wider cell (where the site was the same) by 0.02 eV (1.3%), and more held layers by 0.03 eV (1.8%), where the percentages are of those energies' mean size.", "method": "Plane-wave PAW DFT in our DFT code. rev-vdW-DF2 made the structures and vibrations, from starts that learned potentials proposed, and r²SCAN+rVV10, optB88-vdW and RPBE are single points on those structures. optB88-vdW is close kin to rev-vdW-DF2, so their agreement shows little, and RPBE has no dispersion, so it binds large fragments too weakly. A star marks what is adsorbed. Each fragment is alone in its cell on a clean face, where a film that grows is crowded and rough. Energies are electronic, with no zero-point energy unless they say so. The slab is Co30Si60, with its lowest 54 atoms held, in a cell of 1.21 nm² by 25 Å, with a dipole correction. Its k-mesh is 2×2 shifted for structures and 3×3 shifted for energies, which are extrapolated from a Gaussian smearing of 0.2 eV. Each energy had a search for lower electronic states. rev-vdW-DF2's also tested for a magnet, and the other methods have spin only where it found one. Wavenumbers are with the slab held still, so by the reduced mass the stretch of a bond to one of its atoms is too low, by up to about half where that atom is much the lighter. Reactants and products are each at their lowest found, and apart, from runs that aren't among those timed here. Atoms count as bonded within 1.22 times the sum of their covalent radii plus 0.1 Å, and hollows of different stacking aren't told apart.", "search": "The learned potential PET-MAD began 18 scans and 40 guesses with the bonds half made, and refined the lowest, which it also tried at 24 other places. Another learned potential climbed from 32 copies of the lowest tops. DFT tried 3 of the lowest paths, and a lower one may exist. Moves between sites and conformers are taken to be faster than the step. One calculator jumped between all these structures, which is the likely cause of any warning on its trajectory's energy.", "known_errors": ["Against 15 barriers of small molecules on Ru, Rh, Ir and NiAl, derived from measurements (three are those of functionals that match molecular beams, one of them RPBE), the mean absolute error was 0.41 eV (46% of the mean size) in rev-vdW-DF2, 0.50 (55%) in r²SCAN+rVV10, 0.35 (39%) in optB88-vdW and 0.16 (18%) in RPBE. On average rev-vdW-DF2 put the 7 from the gas 0.56 eV (77%) too low, the 5 splittings on the surface 0.29 eV (31%) too low and the 3 recombinations 0.28 eV (22%) too high. In rev-vdW-DF2, 29 differences between them of over 0.2 eV (0.87 on average) were 58% off, and 86% had the right sign. So rev-vdW-DF2 missed our pass mark (0.2 eV and 25%, with differences under 50% off and 85% right in sign). RPBE met it. Trends between faces are barely tested. No measured case had a halogen, a precursor or a large ligand, or was on Mo or a silicide.", "In all 26 whole reactions that were checked against tabulated enthalpies (of metal halides, carbonyls and RuO₄), all four methods put the way from the gaseous precursor to the film too far uphill, by a mean 1.6 to 1.9 eV a molecule (47% to 57% of the mean size). Their spread doesn't show this error, and how it's shared among the steps is unknown.", "A random 162 steps were searched again on PET-MAD alone, about three times as hard and from another seed. In rev-vdW-DF2 its top was over 0.1 eV lower (about 14% of a typical barrier) in 24, and that much higher in 11. Only 10 of the lower ones were converged saddles that lead to the products, and those were at most 0.5 eV lower.", "As a test of the program alone, VASP made r²SCAN+rVV10 single points on the same structures for 1099 steps of smaller fragments without spin. Its barriers differed from our DFT code's by a mean 0.004 eV (0.6% of their mean size), and by at most 0.03."], "outcome": "The top is a saddle that was converged on DFT's forces, with a negative curvature along its mode. DFT relaxations from its two sides gave the structures before and after it. Those could stop at 0.05 eV/Å, so either may be a shelf and no true minimum. The saddle's mode hardly changes the reacting Co–C distance, so it's mainly another motion, such as a turn, a slide or an approach to the slab.", "top_above_the_reactants_eV": {"rev-vdW-DF2": 0.12, "r²SCAN+rVV10": 0.12, "optB88-vdW": 0.15, "RPBE": 0.21, "range": "0.09 eV, 60% of their mean size (0.03 eV without RPBE)"}, "reaction_energy_eV": {"rev-vdW-DF2": -0.64, "r²SCAN+rVV10": -0.67, "optB88-vdW": -0.64, "RPBE": -0.69, "range": "0.05 eV, 8% of their mean size (0.03 eV without RPBE)", "signs": "agree"}, "rates": {"about": "By transition-state theory, at kT/h over the highest in free energy of the top and the two sides, with no tunnelling, diffusion or count of equivalent paths. Where two fragments meet, a constant is per site, and is to be multiplied by both coverages. The adsorbate's atoms vibrate harmonically on a rigid slab, with imaginary modes and those under 50 cm⁻¹ raised to that, which understates the entropy of what is loosely bound.", "°C": [200, 300, 400], "forward": {"rev-vdW-DF2_zero_point_change_to_the_top_eV": -0.02, "rev-vdW-DF2_prefactor_over_the_top_at_300_°C_per_s": "1.5e+12", "log10_rate_constant_per_s": {"rev-vdW-DF2": [11.1, 11.3, 11.4], "r²SCAN+rVV10": [11.1, 11.3, 11.5], "optB88-vdW": [10.7, 11.0, 11.2], "RPBE": [10.1, 10.5, 10.8], "range": [1.0, 0.8, 0.7], "range_without_RPBE": [0.4, 0.3, 0.3]}}, "backward": {"rev-vdW-DF2_zero_point_change_to_the_top_eV": -0.02, "rev-vdW-DF2_prefactor_over_the_top_at_300_°C_per_s": "1.9e+12", "log10_rate_constant_per_s": {"rev-vdW-DF2": [4.3, 5.7, 6.7], "r²SCAN+rVV10": [4.1, 5.5, 6.6], "optB88-vdW": [4.0, 5.5, 6.5], "RPBE": [2.9, 4.6, 5.7], "range": [1.4, 1.1, 1.0], "range_without_RPBE": [0.3, 0.2, 0.2]}}}, "in_rev-vdW-DF2": {"apart": {"Co(CO)(NO)*": "Co to 3 Co and 5 Si; N to 1 Si; O to 1 Si", "Co(NO)*": "Co to 4 Co and 6 Si; N to 1 Si; O to 1 Si", "CO*": "C to 1 Co"}, "along_the_path": {"before": {"eV_against_the_top_on_the_structures_mesh": -0.13, "parting_Co1–C2_Å": 1.75, "bonded": "Co to 3 Co and 5 Si; N to 1 Si; O to 1 Si"}, "top": {"eV_against_the_top_on_the_structures_mesh": 0.0, "parting_Co1–C2_Å": 1.8, "bonded": "Co to 3 Co and 6 Si; C to 1 Co; N to 1 Si; O to 1 Si"}, "after": {"eV_against_the_top_on_the_structures_mesh": -0.72, "parting_Co1–C2_Å": 3.47, "bonded": "Co to 4 Co and 6 Si; C to 1 Co; N to 1 Si; O to 1 Si"}}, "at_the_top": {"bonds_to_the_slab_Å": {"Co1–Si(s)": [2.36, 2.47, 2.57, 2.6, 2.66, 2.77], "Co1–Co(s)": [2.63, 2.67, 2.69], "C2–Co(s)": [2.28], "N4–Si(s)": [1.77], "O5–Si(s)": [1.69]}, "own_bonds_Å": {"Co1–C2": 1.8, "C2–O3": 1.17, "Co1–N4": 2.04, "N4–O5": 1.47}, "bader_charge_e": -1.86, "bader_charges_e": {"Co1": 0.25, "C2": 0.77, "O3": -1.06, "N4": -0.85, "O5": -0.97}, "work_function_eV": {"clean": 5.09, "with_it": 5.56}, "d_band_centre_of_the_bonded_atoms_when_clean_eV": -1.27, "largest_move_of_a_slab_atom_Å": 0.41, "wavenumbers_cm-1": "81i 103 112 154 185 228 240 292 366 431 472 547 598 700 1905", "structure_Å": "Co1 0.00 0.00 0.25; C2 -1.14 -0.09 1.64; O3 -1.54 -0.10 2.73; N4 1.04 -1.34 1.38; O5 0.21 -2.56 1.49; Co(s) -0.56 1.59 -1.82; Si(s) 1.34 0.28 -1.96; Si(s) -1.22 -0.62 -1.92; Co(s) -2.40 -1.04 -0.02; Co(s) 2.55 0.75 -0.10; Si(s) -2.09 1.26 -0.16; Si(s) -0.66 -2.69 0.04; Si(s) 0.77 2.22 0.04; Si(s) 2.17 -1.53 0.03"}}, "doubts": ["Some of these results are doubtful; see the notes after them."], "notes_on_the_results": {"doubts": ["The top moves distant atoms of the slab by up to 0.41 Å, so its energy may include a change of the face itself."]}, "run_times": ["a search for a fragment's poses with the learned potential PET-MAD (95 atoms): 1,277 s on 16 vCPUs (Intel Xeon).", "a search for a step's saddles with the learned potential PET-MAD (95 atoms): 1,336 s on 16 vCPUs (AMD EPYC).", "rev-vdW-DF2 search for a saddle and its ends in our DFT code, with the learned potential PET-MAD choosing the steps, 2 runs (95 atoms): 589 to 1,146 s each on 16 vCPUs (Intel Xeon).", "rev-vdW-DF2 relaxation of a slab in our DFT code (90 atoms): 25 s on 16 vCPUs (AMD EPYC).", "rev-vdW-DF2 single point on a slab in our DFT code, with a search for lower electronic states, 3 runs (90 to 95 atoms): 59 to 802 s each on 16 vCPUs (AMD EPYC, Intel Xeon).", "r²SCAN+rVV10 single point on a slab in our DFT code, with a search for lower electronic states, 2 runs (90 to 95 atoms): 132 to 283 s each on 16 vCPUs (AMD EPYC, Intel Xeon).", "optB88-vdW single point on a slab in our DFT code, with a search for lower electronic states, 2 runs (90 to 95 atoms): 86 to 154 s each on 16 vCPUs (AMD EPYC, Intel Xeon).", "RPBE single point on a slab in our DFT code, with a search for lower electronic states, 2 runs (90 to 95 atoms): 38 to 74 s each on 16 vCPUs (AMD EPYC, Intel Xeon).", "searches for saddles and their ends with a learned potential, and not DFT (95 atoms): 30 s on one shared H100.", "rev-vdW-DF2 force constants of an adsorbate by finite differences in our DFT code (95 atoms): 2,437 s on 16 vCPUs (Intel Xeon)."]}